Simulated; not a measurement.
{"formula": "Zn2TiO4", "space_group": "Imma", "property": "dielectric response", "method": {"name": "r²SCAN perturbation theory, at 0 K", "program": "dft", "known_error": "In our tests against measurements, in r²SCAN, electronic permittivities under 5, in transition metals' compounds, were typically 10% off (4 crystals)."}, "notes": ["The indices and the reflectance, at normal incidence, hold well below the gap and above the vibrations, and the polarisability is by Clausius and Mossotti's relation. A single permittivity is a mean over directions, and the single index and the reflectance follow from the mean electronic permittivity. The principal indices are listed lowest first, and the birefringence is their spread.", "Tensors have x along a and y in the plane of a and b, and a Born tensor is that of the atom at its site's listed position, with a row for each direction of the field. An element's sites are numbered in the structure's order.", "The listed frequencies are harmonic, at Γ and transverse, with each degenerate set given once, and a negative one is imaginary. Stability away from Γ wasn't calculated.", "The remaining notes are on the crystal's structure and ground state.", "The gap in r²SCAN is typically 20 to 30% too narrow, by our tests."], "caution": "The crystal's structure or ground state is in some doubt; see the notes after the results.", "values": {"static_permittivity": null, "electronic_permittivity": 4.97, "ionic_permittivity": null, "refractive_index": 2.23, "principal_refractive_indices": [2.112, 2.28, 2.294], "birefringence": 0.182, "reflectance_below_the_gap": 0.145, "electronic_polarisability_Å3_per_formula_unit": 10.3, "static_permittivity_tensor": null, "electronic_permittivity_tensor": [[4.46, 0, 0], [0, 5.26, 0], [0, 0, 5.2]], "born_charges_e": [{"site": "Zn1", "mean": 2.24, "tensor": [[2.29, 0, 0.75], [0, 2.19, 0], [1.07, 0, 2.24]]}, {"site": "Zn2", "mean": 2.45, "tensor": [[2.68, 0, 0], [0, 2.09, 0], [0, 0, 2.57]]}, {"site": "Ti", "mean": 5.31, "tensor": [[3.57, 0, 0], [0, 6.72, 0.18], [0, 0.03, 5.64]]}, {"site": "O1", "mean": -2.37, "tensor": [[-1.62, 0, 0], [0, -2.15, 0.16], [0, 0.07, -3.34]]}, {"site": "O2", "mean": -2.63, "tensor": [[-2.65, 0, 0.21], [0, -3.36, 0], [0.33, 0, -1.88]]}], "infrared_active_frequencies_cm-1": [4, 67, 127, 140, 140, 172, 223, 253, 264, 321, 341, 379, 394, 397, 459, 483, 494, 522, 534, 636], "permittivity_that_each_adds": null, "other_optical_frequencies_cm-1": [-22, 150, 169, 171, 173, 278, 296, 329, 334, 347, 387, 443, 466, 474, 494, 529, 571, 644, 688], "highest_polar_longitudinal_frequency_cm-1": 732}, "measured": ["Measured on Zn2TiO4 (alloy, Fd-3m): highest zone-centre phonon 721 cm⁻¹ (295 K, polarized Raman).", "Measured on Zn2TiO4 (Fd-3m): refractive index 2.17 (at 589 nm)."], "structure": {"cell": {"a": 5.883, "b": 5.96, "c": 8.612}, "sites": [["Zn", "4c", 0.25, 0.25, 0.25], ["Zn", "4e", 0, 0.25, 0.6388], ["Ti", "4a", 0, 0, 0], ["O", "8h", 0, 0.0131, 0.2255], ["O", "8i", 0.2246, 0.25, 0.997]], "relaxed_in": "r²SCAN", "starting_structure": "a calculated one from the Materials Project"}, "ground_state": {"method": "r²SCAN", "program": "dft", "energy_above_hull_meV_per_atom": 31, "magnetic_order": "none"}, "notes_on_the_results": {"notes": ["The static permittivity is too unsure to count as a result. A vibration at Γ is imaginary, at 22i cm⁻¹, so in r²SCAN the crystal would distort, unless zero-point motion or heat holds it. The ions' response holds only at a minimum. Moving the atoms along the vibration at 22i cm⁻¹ would lower the space group to I2_12_12_1. As calculated, the static permittivity would be 16.7 along a, 57359 along b and 21.1 along c, with a mean of 19132.", "The lowest optical vibration's kinetic energy is 90% Ti and 10% Zn, and the highest one's 100% O.", "By site, the lowest vibration's kinetic energy is 90% Ti and 10% Zn1.", "The structure's symmetry forbids piezoelectricity.", "The remaining notes are on the crystal's structure and ground state.", "Another structure of this formula, a measured one (COD 1544334) in space group P4_322, lies 19 meV per atom below the crystal."]}, "run_times": {"this_property": ["r²SCAN DFPT Γ-point phonons, permittivity and Born charges with their ground state (14 atoms, 5×5×5 k-mesh, further k-points of its own for the field's response): 66 s on 4 vCPUs (AMD EPYC 9R45)."]}}